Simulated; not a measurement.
{"formula": "Ca2BN2", "space_group": "I4/mmm", "property": "plasma frequency and Fermi velocity", "method": {"name": "r²SCAN", "program": "The DFT code and BoltzTraP2 26.3.1", "known_error": "In our tests on 28 metals, its plasma frequencies missed the measured ones by 13% in the median and were mostly too high, most of all in the magnets Fe and FeSn, at 1.7 and 2.6 times the measured."}, "notes": ["BoltzTraP2 interpolated the bands from 210 irreducible k-points. The sums over the Fermi surface are at 300 K, without spin–orbit coupling. The plasma frequency is Drude's, unscreened. All electrons are taken to have one mean free path λ, which isn't calculated. Correlations that make electrons heavier are left out.", "These are the figures of the magnetic order that is given, and can change much with that order."], "caution": "The crystal's structure or ground state is in some doubt; see the notes after the results.", "structure": {"cell": {"a": 4.663, "c": 8.352}, "sites": [["Ca", "4d", 0, 0.5, 0.25], ["B", "2a", 0, 0, 0], ["N", "4e", 0, 0, 0.1617]], "relaxed_in": "r²SCAN", "starting_structure": "a calculated one from the Alexandria database"}, "values": {"plasma_frequency_eV": 1.54, "rms_fermi_velocity_1e5_m_per_s": 2.24, "resistivity_times_mean_free_path_1e-16_ohm_m2": 63.0, "lowest_plasma_frequency_eV": 1.4, "highest_plasma_frequency_eV": 1.79, "resistivity_times_mean_free_path_along_best_axis_1e-16_ohm_m2": 44.9, "resistivity_times_mean_free_path_along_worst_axis_1e-16_ohm_m2": 78.8, "spin_polarisation_of_current_percent": -47}, "ground_state": {"method": "r²SCAN", "program": "dft", "energy_above_hull_meV_per_atom": 102, "magnetic_order": "ferromagnetic", "kind_of_order_is_decided_in_this_method": false}, "notes_on_the_results": {"notes": ["The plasma frequency is 1.40 eV in the ab plane and 1.79 along c, with a root mean square of 1.54.", "The resistivity times λ is 78.8 × 10⁻¹⁶ Ω m² in the ab plane and 44.9 along c, with a harmonic mean of 63.0.", "The mean plasma frequency is 0.79 eV for the majority spin and 1.32 eV for the minority spin, which add in squares. In these sums the two spins have 0.29 and 0.04 states per eV and atom, with root-mean-square velocities of 1.23 and 5.47 × 10⁵ m/s. With one relaxation time, the current's spin polarisation is 47%, in favour of the minority spin.", "The remaining notes are on the crystal's structure and ground state.", "The magnetic order is undecided, since no order with opposed spins was tried. DFT often gives a metal weak moments that the real one lacks, so this one's may not be real."]}, "run_times": {"this_property": ["r²SCAN single point with band energies (5 atoms, 972 k-points, bands at 84 k-points, spin-polarised): 22 s on 4 vCPUs (Intel Xeon).", "r²SCAN single point with band energies, 2 runs (5 atoms, 972 k-points, spin-polarised): 18 s (bands at 210 k-points) and 28 s (bands at 320 k-points) on 16 vCPUs (Intel Xeon).", "BoltzTraP2, band interpolation and Boltzmann transport, 2 runs (5 atoms, 2 bands): 3 s (84 irreducible k-points) and 3 s (210 irreducible k-points) on 4 vCPUs (AMD EPYC).", "Together these used 14 vCPU-minutes."]}}